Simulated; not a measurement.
{"formula": "MgBe2N2", "space_group": "P-3m1", "property": "surface energy and band edges", "of": {"face": "(1 0 -1 2)", "termination": "N, with Be at 0.26 Å beneath it as cut"}, "method": {"name": "r²SCAN on a slab, with HSE06 for the band edges that are marked so", "program": "dft", "known_error": "In our tests on ten faces, ionisation energies were on average 0.4 eV off in HSE06 and 0.8 in r²SCAN, and up to 1.1 and 1.7 too low (MgO), and seven faces' affinities 0.3 and 0.4 eV off on average, and up to 0.9 and 1.2; the surface energy is untested."}, "notes": ["The band edges are the crystal's own, and leave out the face's states in the gap.", "The cut breaks 19.0 Be–N (1.76 to 1.77 Å) and 9.5 Mg–N (2.20 Å) bonds per nm², for the two new faces together.", "The slab is bare and stoichiometric. A learned potential (PET-OMat) chose its cut and starting positions, from which r²SCAN relaxed it, with its middle held. A reconstruction may have been missed.", "The remaining notes are on the crystal's structure and ground state.", "The gap in r²SCAN is typically 20 to 30% too narrow, by our tests."], "structure": {"cell": {"a": 2.939, "c": 5.06}, "sites": [["Mg", "1a", 0, 0, 0], ["Be", "2d", "1/3", "2/3", 0.3721], ["N", "2d", "1/3", "2/3", 0.7226]], "relaxed_in": "r²SCAN", "starting_structure": "a measured one from the Crystallography Open Database", "slab": {"atoms": 45, "thickness_A": 16.1, "surface_cell": {"a": 2.94, "b": 7.18, "gamma": 90.0}}}, "values": {"surface_energy_J_per_m2": 1.83, "ionisation_energy_eV": 5.07, "electron_affinity_eV": 0.29, "ionisation_energy_hse06_eV": 5.53, "electron_affinity_hse06_eV": 0.13, "gap_at_face_eV": 3.55, "empty_surface_states_below_conduction_bottom_eV": 1.23, "tensile_surface_stress_averaged_over_directions_N_per_m": 1.9, "outer_atoms_move_out_from_slab_middle_A": {"N": -0.1}}, "ground_state": {"method": "r²SCAN", "program": "dft", "energy_above_hull_meV_per_atom": 0, "magnetic_order": "none"}, "notes_on_the_results": {"notes": ["Another cut of this face gives 1.93 J/m²."]}, "run_times": {"this_property": ["The learned potential PET-OMat, first guess at the structure, which DFT may not use (5 atoms): 13 s on 4 vCPUs (Intel Xeon).", "The learned potential PET-OMat, screening and relaxations of candidate slabs, 3 runs (at most 128 atoms): from 25 s (1 face) to 2.1 min (12 faces) on 16 vCPUs, summing to 3.1 min.", "r²SCAN relaxation in a fixed cell, 3 runs (cell with vacuum): from 6 s (15 atoms, 36 k-points, 4 steps) to 35 s (30 atoms, 18 k-points, 4 steps) on 4 vCPUs, summing to 53 s.", "r²SCAN relaxation in a fixed cell, 5 runs (cell with vacuum): from 9 s (30 atoms, 18 k-points, 4 steps) to 19 s (90 atoms, 9 k-points, 5 steps) on 16 vCPUs (AMD EPYC), summing to 65 s.", "r²SCAN single point, 12 runs: from 3 s (5 atoms, 245 k-points) to 25 s (60 atoms, 6 k-points, cell with vacuum) on 4 vCPUs, summing to 2.0 min.", "r²SCAN single point, 4 runs (cell with vacuum): from 7 s (45 atoms, 21 k-points) to 15 s (90 atoms, 12 k-points) on 16 vCPUs (AMD EPYC), summing to 50 s.", "r²SCAN single point with band energies, 3 runs (cell with vacuum): from 15 s (45 atoms, 21 k-points, bands at 34 k-points) to 48 s (90 atoms, 12 k-points, bands at 29 k-points) on 16 vCPUs (AMD EPYC), summing to 92 s.", "r²SCAN single point with band energies, 2 runs: 4 s (5 atoms, 196 k-points, bands at 1 k-point) and 9 s (20 atoms, 49 k-points, bands at 26 k-points, cell with vacuum) on 4 vCPUs (AMD EPYC).", "HSE06 single point with band energies (5 atoms, 196 k-points, bands at 1 k-point): 9 s on 16 vCPUs (AMD EPYC).", "HSE06 single point, 4 runs (cell with vacuum): from 8 s (15 atoms, 25 k-points) to 37 s (60 atoms, 6 k-points) on 16 vCPUs (AMD EPYC), summing to 85 s.", "Together these used 2.4 vCPU-hours.", "These runs were for 4 cuts of its faces together."]}}